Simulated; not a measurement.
{"formula": "KSnO(PO4)", "space_group": "Pna2_1", "property": "point defect", "of": {"defect": "N on O's site", "site": ["O", "4a", 0.0133, 0.4884, 0.4151]}, "method": {"name": "HSE06 supercell at one k-point, with the atoms held where r²SCAN left them after a search in PBEsol, and corrected for its size", "program": "VASP 6.6.1, with our DFT code for the band gap and the permittivities, and pydefect 0.10.1 for the correction"}, "notes": ["Only the nearest neighbours are listed, so longer bonds may be left out.", "The remaining notes are on the crystal's structure and ground state.", "The gap in r²SCAN is typically 20 to 30% too narrow, by our tests."], "caution": "Some of these results are doubtful; see the notes after them.", "values": {"host_band_gap_eV": 5.18, "stable_charges": [2, 1, 0, -1], "transition_levels": [{"charges": "+2/+1", "above_valence_band_eV": 1.1, "below_conduction_band_eV": 4.08}, {"charges": "+1/0", "above_valence_band_eV": 1.66, "below_conduction_band_eV": 3.52}, {"charges": "0/-1", "above_valence_band_eV": 2.58, "below_conduction_band_eV": 2.6}]}, "structure": {"cell": {"a": 13.192, "b": 6.553, "c": 10.789}, "sites": [["K", "4a", 0.1099, 0.1955, 0], ["K", "4a", 0.1271, 0.7757, 0.2575], ["Sn", "4a", 0.1271, 0.4978, 0.5536], ["Sn", "4a", 0.2482, 0.7548, 0.8029], ["P", "4a", 0.0009, 0.6575, 0.8035], ["P", "4a", 0.1762, 0.0012, 0.5508], ["O", "4a", 0.0133, 0.4884, 0.4151], ["O", "4a", 0.0135, 0.5212, 0.6868], ["O", "4a", 0.0923, 0.206, 0.2823], ["O", "4a", 0.0924, 0.7971, 0.8254], ["O", "4a", 0.1059, 0.8164, 0.529], ["O", "4a", 0.1073, 0.1859, 0.5739], ["O", "4a", 0.2282, 0.4847, 0.4168], ["O", "4a", 0.2357, 0.5352, 0.6781], ["O", "4a", 0.245, 0.0276, 0.4364], ["O", "4a", 0.2495, 0.9685, 0.6598]], "relaxed_in": "r²SCAN", "starting_structure": "a calculated one from the Materials Project"}, "ground_state": {"method": "r²SCAN", "program": "our DFT code", "energy_above_hull_meV_per_atom": 0, "magnetic_order": "none"}, "notes_on_the_results": {"notes": ["Charges from +3 to −1 were calculated, in a supercell of 128 atoms whose images lie 12.6 Å apart. There, at one mean-value k-point, away from Γ, VASP relaxed 17 defect structures with PBEsol, and then, with r²SCAN, the best at each charge that the defect held. A relaxation stops, often at its first step in the second functional, once it is predicted to gain under 4 meV more in the first or 8 meV in the second, and that gain is counted. One that runs out of steps may have up to 50 meV left. The size correction (after Kumagai and Oba) uses a static permittivity of 6.8 to 8.5 by axis. Of three sites it is on the one that is lowest at a charge of −1, by 0.01 and 0.63 eV in PBEsol. Its other charges were started only there, and on another site its levels may differ. Of the ten sites that O has, only three were calculated.", "VASP then ran HSE06 on five of the defect's structures and on the perfect cell, with the atoms held. Those are the states that were stable in r²SCAN or might become so, and the hybrid hasn't tested any other charge. The valence-band top is the perfect cell's highest level, moved by r²SCAN's step from its k-point to the true top, and the gap of 5.2 eV is HSE06's by our DFT code. These values leave out spin–orbit coupling, which hardly changes the ground state's gap.", "As the Fermi level rises through the gap, the defect's charge goes from +2 to +1, then 0, then −1. (+2/+1) lies 1.10 eV above the valence-band top and 4.08 eV below the conduction-band bottom. (+1/0) lies 1.66 eV above the valence-band top and 3.52 eV below the conduction-band bottom. (0/−1) lies 2.58 eV above the valence-band top and 2.60 eV below the conduction-band bottom.", "Counting from the valence-band top, the study from r²SCAN's energies, in the same gap, has (+2/+1) at 1.07 eV; (+1/0) at 1.40 eV; (0/−1) at 2.64 eV.", "At a charge of −1, it has 1 P at 1.56 Å and 1 Sn at 2.02 Å, where O had 1 P at 1.55 Å and 1 Sn at 2.12 Å. At a charge of 0, with one unpaired electron and 78% of the atoms' spin on one N, it has 1 P at 1.64 Å and 1 Sn at 2.14 Å, where O had 1 P at 1.55 Å and 1 Sn at 2.12 Å. At a charge of +1, it has 1 O at 1.54 Å, 1 P at 1.66 Å and 1 Sn at 2.07 Å, where O had 1 P at 1.55 Å and 1 Sn at 2.12 Å, and lies 0.7 Å off the site, and one O atom has moved 0.7 Å towards the defect's site. At a charge of +2, with one unpaired electron and 89% of the atoms' spin on one N and one O, it has 1 O at 1.36 Å and 1 Sn at 2.16 Å, where O had 1 P at 1.55 Å and 1 Sn at 2.12 Å (of which 1 P is now 1.75 Å away), and lies 0.8 Å off the site, and one O atom has moved 0.8 Å towards the defect's site.", "In the study in r²SCAN, the last hole at a charge of +2 is bound hardly more deeply, if at all, than one that traps itself in the perfect crystal, which gains 1.09 eV with its self-interaction avoided. So it may belong or pass to the host, and that charge may not be stable. HSE06 often makes so wide a gap too narrow, by a few tenths of an eV or, in the widest, by over 2 eV, so levels may lie further from one edge or both than is given, and one just inside the true gap may be missed."], "on_the_method": {"known_error": "Only two deep acceptors' levels were checked, which were 0.06 and 0.13 eV deeper than measured."}}, "run_times": {"this_property": ["Our DFT code, r²SCAN single point (64 atoms, 12 k-points): 13 s on 16 vCPUs (Intel Xeon).", "Our DFT code, HSE06 single point (64 atoms, 8 k-points): 2.7 min on 32 vCPUs (Intel Xeon).", "Our DFT code, r²SCAN single point with band energies (64 atoms, 45 k-points, bands at 4 k-points): 51 s on 16 vCPUs (Intel Xeon).", "Our DFT code, r²SCAN DFPT Γ-point phonons, permittivity and Born charges with their ground state (64 atoms, 12 k-points, further k-points of its own for the field's response): 6.8 min on 16 vCPUs (AMD EPYC).", "pydefect, finite-size charge corrections, 22 runs: 2 to 4 s each on 4 vCPUs, summing to 60 s.", "Its runs, timed or not, include those on the perfect crystal, and the semilocal search for the defect's structures."]}}